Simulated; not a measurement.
{"formula": "NiRu4Ga5", "space_group": "P4/mmm", "property": "Mössbauer parameters", "of": {"nucleus": "99Ru"}, "method": {"name": "r²SCAN", "program": "dft", "known_error": "In our tests its isomer shifts missed 11 measured ones by 0.06 mm/s on average, of a range of 1.9."}, "notes": ["The parameters are for atoms at rest. Velocities are for the γ ray of 89.4 keV. The coupling is eQVzz, for the excited level's tabulated quadrupole moment Q of +231 mb (Stone, IAEA, INDC(NDS)-0833, 2021). A site's number counts its element's sites in the structure's order.", "The isomer shift is against Ru metal, from the density at the nucleus by a straight line that is fitted to the measured shifts of 11 sites. Four of those are complex ions, which we calculated in salts of our own choice. We haven't compared this nucleus's calculated couplings with measured ones."], "caution": "Some of these results are doubtful; see the notes after them.", "structure": {"cell": {"a": 3, "c": 14.666}, "sites": [["Ni", "1a", 0, 0, 0], ["Ru", "2g", 0, 0, 0.1921], ["Ru", "2g", 0, 0, 0.398], ["Ga", "1d", 0.5, 0.5, 0.5], ["Ga", "2h", 0.5, 0.5, 0.0956], ["Ga", "2h", 0.5, 0.5, 0.2962]], "relaxed_in": "r²SCAN", "starting_structure": "a calculated one from the Alexandria database"}, "values": {"sites": {"Ru1": {"isomer_shift_mm_per_s": -0.59, "quadrupole_coupling_mm_per_s": 0.08, "Vzz_1e21_V_per_m2": 1.0, "asymmetry": 0, "Vzz_axis": "along c (towards a neighbouring Ni)"}, "Ru2": {"isomer_shift_mm_per_s": -0.59, "quadrupole_coupling_mm_per_s": -0.03}}, "mean_isomer_shift_mm_per_s": -0.59}, "ground_state": {"method": "r²SCAN", "program": "dft", "energy_above_hull_meV_per_atom": 29, "magnetic_order": "none"}, "notes_on_the_results": {"notes": ["At Ru2, a coarser mesh of k-points changes the quadrupole coupling by 0.01 mm/s.", "So its gradient, in 10²¹ V/m², isn't given as a value: Vzz = −0.34 along c and η = 0.", "By Löwdin's projections, Ru1's d orbitals hold 7.56 electrons, and dxy + dx²−y² − (dxz + dyz)/2 − dz² is −0.03, with z along the axis of Vzz; Ru2's d orbitals hold 7.53 electrons, and dxy + dx²−y² − (dxz + dyz)/2 − dz² is −0.01, with z along the axis of Vzz. These counts move charge from anions to cations, so they compare only between sites with like neighbours, and to about 0.03 electron. A positive imbalance makes Vzz more positive, but uneven p orbitals, which aren't counted, often outweigh it."]}, "run_times": {"this_property": ["r²SCAN single point with electric field gradients (10 atoms, 2,888 k-points): 23 s on 16 vCPUs (AMD EPYC).", "r²SCAN single point with electric field gradients (10 atoms, 1,350 k-points): 46 s on 4 vCPUs (AMD EPYC).", "r²SCAN single point (10 atoms, 676 k-points): 36 s on 4 vCPUs (AMD EPYC).", "Together these used 12 vCPU-minutes."]}}